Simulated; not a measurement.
{"formula": "YbB6", "space_group": "Pm-3m", "property": "relaxed structure and ground state", "method": {"name": "PBE+D3", "program": "dft", "in_general": "The crystal is relaxed with density functional theory in a plane-wave PAW code, using PBE+D3, with spin. That is PBE, a GGA functional, with the D3(BJ) correction for dispersion forces. DFT starts from a learned potential's guess (PET-MAD or PET-OMat) where that lies near the starting structure, and from the starting structure too where the guess goes far. A few collinear magnetic orders are tried wherever a moment survives, and the relaxation keeps the starting symmetry unless such an order lowers it. All this is at 0 K, for perfectly ordered crystals, without zero-point energy, spin–orbit coupling or a Hubbard U."}, "notes": ["Yb's 4f electrons are in the valence. Functionals often place such levels poorly, and we haven't tested PBE+D3 on them."], "values": {"volume_Å3_per_atom": 9.78, "density_g_per_cm3": 5.77, "formation_energy_eV_per_atom": -0.421, "band_gap_eV": 0.0, "magnetic_order": "none"}, "structure": {"cell": {"a": 4.09}, "sites": [["Yb", "1a", 0, 0, 0], ["B", "6f", 0.2001, 0.5, 0.5]], "relaxed_in": "PBE+D3", "starting_structure": "a calculated one from the Materials Project", "before_relaxation": {"space_group": "Pm-3m", "cell": {"a": 4.128}, "sites": [["Yb", "1a", 0, 0, 0], ["B", "6f", 0.2014, 0.5, 0.5]]}}, "notes_on_the_results": {"notes": ["Relaxed YbB₆: space group Pm-3m, 7 atoms in the primitive cell, 9.78 Å³ per atom, 5.77 g/cm³", "Neighbours: Yb has 24 B at 3.01 Å. B has 5 B (1 at 1.64 and 4 at 1.73 Å) and 4 Yb at 3.01 Å.", "Formation energy: −0.421 eV per atom, from fcc Yb (space group Fm-3m) and α-rhombohedral B (space group R-3m).", "Magnetism: no moments survive from a start with parallel spins.", "Band gap (PBE+D3): none, as the valence and conduction bands overlap, by at least 0.03 eV. The density of states at the Fermi level, averaged over about 0.1 eV, is 0.25 per eV per atom."]}, "run_times": {"this_calculation": ["PBE+D3 single point, 5 runs (7 atoms): from 1 s (864 k-points) to 2 s (500 k-points, spin-polarised, light settings) on 4 vCPUs (AMD EPYC), summing to 7 s.", "PBE+D3 relaxation (7 atoms, 256 k-points, 5 steps): 3 s on 4 vCPUs (AMD EPYC).", "PBE+D3 single point with band energies, 3 runs (7 atoms, 686 k-points): from 2 s (bands at 140 k-points) to 8 s (bands at 387 k-points) on 4 vCPUs, summing to 12 s.", "s-dftd3, D3 dispersion energies at several volumes (7 atoms): 1 s on 4 vCPUs (Intel Xeon).", "Together these used 92 vCPU-seconds."]}}